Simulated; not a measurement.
{"formula": "NaMgCl3", "space_group": "R-3", "property": "effective masses", "method": {"name": "r²SCAN without spin–orbit coupling or phonons, as the bare bands' conductivity masses, averaged over each edge's carriers at 300 K", "program": "The DFT code and BoltzTraP2 26.3.1", "known_error": "We have no test on bands as narrow as its holes', whose masses depend strongly on the functional, and whose real carriers often hop as small polarons, while in our tests the electrons' masses of 12 semiconductors were 8% off HSE06's."}, "notes": ["A carrier's mass is the harmonic mean over directions.", "The distance to the next band is the least at one k-point, among the states within 0.1 eV of the edge.", "Coordinates of k are in the reciprocal axes of the conventional cell.", "The remaining notes are on the crystal's structure and ground state.", "The gap of a halide in r²SCAN is typically 25 to 35% too narrow, by our tests."], "caution": "The crystal's structure or ground state is in some doubt; see the notes after the results.", "values": {"electron_mass_mₑ": 0.4, "electron_masses_by_direction_mₑ": {"in the ab plane": 0.39, "along c": 0.4}, "electron_density_of_states_mass_mₑ": 0.39, "effective_density_of_conduction_states_at_300_K_per_cm3": 6.1e+18, "conduction_bottom_at": "Γ", "distance_to_the_next_conduction_band_eV": 1.86, "hole_mass_mₑ": 6.2, "hole_masses_by_direction_mₑ": {"in the ab plane": 6.3, "along c": 6.0}, "hole_density_of_states_mass_mₑ": 16, "effective_density_of_valence_states_at_300_K_per_cm3": 1.6e+21, "valence_top_at": "near k = (0.16, −0.09, 0.26)", "distance_to_the_next_valence_band_eV": 0.0}, "structure": {"cell": {"a": 6.514, "c": 18.583}, "sites": [["Na", "6c", 0, 0, 0.147], ["Mg", "6c", 0, 0, 0.3393], ["Cl", "18f", 0.0096, 0.3715, 0.9233]], "relaxed_in": "r²SCAN", "starting_structure": "a calculated one from the Materials Cloud three-dimensional crystals database, as copied in the data set Massive Atomic Diversity"}, "ground_state": {"method": "r²SCAN", "program": "dft", "energy_above_hull_meV_per_atom": 6, "magnetic_order": "none"}, "notes_on_the_results": {"notes": ["The valence band comes within 0.02 eV of its top at Γ too.", "The remaining notes are on the crystal's structure and ground state.", "Only estimates put some other structures of this formula higher, so one may still be lower. They rest partly on a stored DFT result in the DFT code's r²SCAN+rVV10, shifted by a fit to the scale of the DFT code's r²SCAN, and partly on structures that a learned potential relaxed, and DFT didn't."]}, "run_times": {"this_property": ["r²SCAN single point with band energies, 3 runs (10 atoms, 50 k-points): from 5 s (bands at 1 k-point) to 10 s (bands at 33 k-points) on 4 vCPUs (AMD EPYC), summing to 25 s.", "r²SCAN single point with band energies, 4 runs (10 atoms, 50 k-points): from 8 s (bands at 279 k-points) to 12 s (bands at 260 k-points) on 16 vCPUs (AMD EPYC), summing to 41 s.", "BoltzTraP2, band interpolation and Boltzmann transport (10 atoms, 8 bands, 595 irreducible k-points): 22 s on 4 vCPUs (Intel Xeon).", "Together these used 14 vCPU-minutes."]}}